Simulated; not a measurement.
{"formula": "BaIrZn3", "space_group": "Pm-3m", "property": "optical response and colour of a metal", "method": {"name": "r²SCAN", "program": "dft", "known_error": "In our tests on 21 metals, its reflectance near 633 nm missed the measured one by 4 percentage points in the median, but by 19 to 28 in copper, TiN and AuAl₂, and in an earlier test by 38 in VN."}, "notes": ["The spectrum is that of independent particles, without local fields or spin–orbit coupling. The free electrons' damping isn't calculated, but taken as 0.1 eV. The transitions between bands are smeared by 0.1 eV, and their lifetimes, which would smooth peaks and dips, are left out.", "A reflectance is a flat surface's at normal incidence, and the colour is that of its mirror reflection in daylight. They and ε are means over polarisations. The film is free-standing and has that mean ε, and the sunlight is AM1.5G. The sphere is far smaller than the wavelength, and a value for a range is a mean over photon energy. The dip is the lowest clear local minimum from 390 to 750 nm, and its place is only rough.", "The lowest plasmon is taken as the first energy at which ε₁ rises through zero with an ε₂ under 2, or under 5 if that zero is sharp. The strongest peak of energy loss can lie far higher. Over 8 eV ε₁ often grazes zero, so the plasmon can be many eV wide, and another zero could have counted. Its energy hasn't been tested against measurement."], "structure": {"cell": {"a": 4.87}, "sites": [["Ba", "1a", 0, 0, 0], ["Ir", "1b", 0.5, 0.5, 0.5], ["Zn", "3c", 0, 0.5, 0.5]], "relaxed_in": "r²SCAN", "starting_structure": "a calculated one from the Open Quantum Materials Database"}, "values": {"unscreened_plasma_energy_of_free_electrons_eV": 4.51, "lowest_plasmon_eV": 12.16, "interband_onset_eV": null, "reflectance_percent": {"450 nm": 37, "550 nm": 30, "633 nm": 23, "650 nm": 21}, "permittivity_at_633_nm": {"ε1": 6.5, "ε2": 3.8}, "dip_in_reflectance": {"wavelength_nm": 710, "reflectance_percent": 17}, "interband_ε2": {"0.5 eV": 5.7, "0.75 eV": 5.4, "1 eV": 4.1, "1.25 eV": 4.5, "1.5 eV": 3.9, "2 eV": 4.0, "3 eV": 7.9, "5 eV": 8.2}, "colour_CIELAB": {"L*": 62, "a*": -5, "b*": -8, "C*": 9}, "sunlight_absorbed_by_an_opaque_piece_percent": 58, "daylight_through_a_10_nm_film_percent": 50, "absorption_of_a_small_sphere_in_water_um2_per_um3": {"400 to 700 nm": 13, "700 to 1350 nm": 18}, "mean_interband_ε2_from_800_to_2500_nm": 4.7}, "ground_state": {"method": "r²SCAN", "program": "dft", "energy_above_hull_meV_per_atom": 0, "magnetic_order": "none"}, "notes_on_the_results": {"notes": ["The mean ε₁ first rises through zero at 1.53 eV, but with an ε₂ of 4.3 that is too damped to count as a plasmon. With such a loss a zero counts only if its width is under a fifth of its energy, and this one's width is 0.65 eV. The lowest zero that is sharp, or has little loss, is the plasmon at 12.16 eV.", "Up to 8 eV, the mean ε₂ of the transitions between bands has local peaks of 10 at 2.7 eV, 11 at 3.8 eV and 7.9 at 5.7 eV. It is already over 1 at 0.3 eV, the lowest energy that is looked at, so no onset is given. A clear window, in which it stays under 1 just above the plasmon, is looked for only where the plasmon lies under 5 eV.", "Between 0.5 and 5 eV, a small sphere of it in water absorbs with its most prominent peak at 1.44 eV, where its cross-section for each volume is 25 μm² per μm³ and ε is −1.0 + 5.0i. By 5 eV that cross-section has risen further, to 60. The sphere's plasmon needs ε₁ near −3.5 and a small ε₂."]}, "run_times": {"this_property": ["r²SCAN single point with independent-particle optics (5 atoms, 500 k-points, 75 bands, k·p interpolation between the k-points): 46 s on 4 vCPUs (Intel Xeon)."]}}